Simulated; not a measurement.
{"formula": "HfZrTi", "space_group": "P6_3/mmc", "property": "plasma frequency and Fermi velocity", "method": {"name": "r²SCAN", "program": "The DFT code and BoltzTraP2 26.3.1", "known_error": "In our tests on 28 metals, its plasma frequencies missed the measured ones by 13% in the median and were mostly too high, most of all in the magnets Fe and FeSn, at 1.7 and 2.6 times the measured."}, "notes": ["BoltzTraP2 interpolated the bands from 825 irreducible k-points. The sums over the Fermi surface are at 300 K, without spin–orbit coupling. The plasma frequency is Drude's, unscreened. All electrons are taken to have one mean free path λ, which isn't calculated. Correlations that make electrons heavier are left out.", "These are the figures of the magnetic order that is given, and can change much with that order."], "caution": "The crystal's structure or ground state is in some doubt; see the notes after the results.", "values": {"plasma_frequency_eV": 2.99, "rms_fermi_velocity_1e5_m_per_s": 3.11, "resistivity_times_mean_free_path_1e-16_ohm_m2": 18.4}, "structure": {"cell": {"a": 4.867, "c": 6.096}, "sites": [["Hf", "2a", 0, 0, 0], ["Zr", "2c", "1/3", "2/3", 0.25], ["Ti", "2d", "1/3", "2/3", 0.75]], "relaxed_in": "r²SCAN", "starting_structure": "a calculated one from the Open Quantum Materials Database"}, "ground_state": {"method": "r²SCAN", "program": "dft", "energy_above_hull_meV_per_atom": 16, "magnetic_order": "antiferromagnetic", "kind_of_order_is_decided_in_this_method": false}, "notes_on_the_results": {"notes": ["On their own k-mesh, these sums have 0.74 states per eV and atom at the Fermi level.", "The resistivity times λ is 17.7 × 10⁻¹⁶ Ω m² in the ab plane and 19.9 along c, with a harmonic mean of 18.4.", "The remaining notes are on the crystal's structure and ground state.", "The magnetic order is undecided, since the lowest states are too close to rank with confidence. Only some starts reach its moments, and DFT often gives such a metal moments that the real one lacks, so this one's may not be real."]}, "run_times": {"this_property": ["r²SCAN single point with band energies (6 atoms, 800 k-points, bands at 70 k-points, spin-polarised): 79 s on 4 vCPUs (AMD EPYC).", "r²SCAN single point with band energies, 6 runs (6 atoms, 800 k-points, spin-polarised): from 26 s (bands at 320 k-points) to 56 s (bands at 825 k-points) on 16 vCPUs (AMD EPYC), summing to 4.0 min.", "BoltzTraP2, band interpolation and Boltzmann transport, 4 runs (6 atoms, 14 bands): from 7 s (70 irreducible k-points) to 12 s (825 irreducible k-points) on 4 vCPUs (AMD EPYC), summing to 34 s.", "Together these used 71 vCPU-minutes."]}}